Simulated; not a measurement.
{"formula": "Ba2IrS", "space_group": "P2_1/m", "property": "electric field gradients and quadrupole couplings", "method": {"name": "r²SCAN+rVV10", "program": "dft", "known_error": "These runs use's own PAW data, which differ from the ground state's."}, "notes": ["The gradients are for atoms at rest. Vzz is the tensor's principal value of largest size. A coupling is the size of eQVzz/h, for the isotope's tabulated quadrupole moment Q (Stone, IAEA, INDC(NDS)-0833, 2021). A site's number counts its element's sites in the structure's order.", "Spin–orbit coupling is left out, which can move the gradients at and beside Ir. In our tests it moved some heavy elements' by next to nothing, and Bi's in Bi₂Se₃ by over half."], "caution": "Some of these results are doubtful; see the notes after them.", "structure": {"cell": {"a": 6.138, "b": 4.611, "c": 9.06, "beta": 104.89}, "sites": [["Ba", "2e", 0.1463, 0.25, 0.1692], ["Ba", "2e", 0.3069, 0.25, 0.6595], ["Ir", "2e", 0.5603, 0.25, 0.0209], ["S", "2e", 0.7819, 0.25, 0.5901]], "relaxed_in": "r²SCAN+rVV10", "starting_structure": "a calculated one from the Open Quantum Materials Database"}, "values": {"sites": {"Ba1": {"Vzz_1e21_V_per_m2": 7.17, "asymmetry": 0.32, "isotope": "137Ba", "quadrupole_coupling_size_MHz": 40.9, "highest_NQR_line_MHz": 20.8}, "Ba2": {"Vzz_1e21_V_per_m2": 6.44, "asymmetry": 0.62, "isotope": "137Ba", "quadrupole_coupling_size_MHz": 36.7, "highest_NQR_line_MHz": 19.5}, "Ir": {"Vzz_1e21_V_per_m2": 4.06, "asymmetry": 0.9, "Vzz_axis": "along b", "isotope": "191Ir", "quadrupole_coupling_size_MHz": 80.1, "highest_NQR_line_MHz": 45.2}, "S": {"Vzz_1e21_V_per_m2": -1.29, "asymmetry": 0.35, "isotope": "33S", "quadrupole_coupling_size_MHz": 2.17, "highest_NQR_line_MHz": 1.11}}}, "ground_state": {"method": "r²SCAN+rVV10", "program": "dft", "energy_above_hull_meV_per_atom": 99, "magnetic_order": "none"}, "notes_on_the_results": {"notes": ["By Löwdin's projections in the DFT code, Ir's d orbitals hold 8.05 electrons, and dxy + dx²−y² − (dxz + dyz)/2 − dz² is +0.51, with z along the axis of Vzz. These counts move charge from anions to cations, so they compare only between sites with like neighbours, and to about 0.03 electron. A positive imbalance makes Vzz more positive, but uneven p orbitals, which aren't counted, often outweigh it.", "The gradient at Ir is less sure than the known error says.", "At Ba1, Ba2 and S, a coarser mesh of k-points may change the gradient by up to a quarter, or by 0.04 × 10²¹ V/m² where it is small.", "Where the asymmetry is near 1, Vzz's sign and axis say little."]}, "run_times": {"this_property": ["r²SCAN+rVV10 single point with electric field gradients (8 atoms, 1,680 k-points): 17 s on 16 vCPUs (Intel Xeon).", "r²SCAN+rVV10 single point with electric field gradients on a coarser k-mesh as a check (8 atoms, 756 k-points): 2.1 min on 4 vCPUs (Intel Xeon).", "r²SCAN+rVV10 single point (8 atoms, 378 k-points): 14 s on 16 vCPUs (AMD EPYC).", "Together these used 17 vCPU-minutes."]}}